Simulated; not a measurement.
{"formula": "CdGa2S4", "space_group": "I-4", "property": "electronic permittivity and Born charges", "method": {"name": "HSE06 perturbation theory, with the ions held, on the structure from r²SCAN", "program": "dft", "known_error": "In our tests of HSE06 on 19 crystals without moments, the electronic permittivity was typically 2% from the measured one, and at worst 35% too low."}, "notes": ["Those differ slightly, which adds to the error of any difference between the runs, and can by itself fail a check.", "The indices and the reflectance, at normal incidence, hold well below the gap and above the vibrations, and the polarisability is by Clausius and Mossotti's relation. A single permittivity is a mean over directions, and the single index and the reflectance follow from the mean electronic permittivity. The principal indices are listed lowest first, and the birefringence is their spread.", "Tensors have x along a and y in the plane of a and b, and a Born tensor is that of the atom at its site's listed position, with a row for each direction of the field. An element's sites are numbered in the structure's order.", "The structure's stability wasn't tested in HSE06.", "The remaining notes are on the crystal's structure and ground state.", "The gap in r²SCAN is typically 20 to 30% too narrow, by our tests."], "caution": "Some of these results are doubtful; see the notes after them.", "structure": {"cell": {"a": 5.6, "c": 10.198}, "sites": [["Cd", "2a", 0, 0, 0], ["Ga", "2b", 0, 0, 0.5], ["Ga", "2c", 0, 0.5, 0.25], ["S", "8g", 0.2332, 0.2271, 0.6354]], "relaxed_in": "r²SCAN", "starting_structure": "a measured one from the Crystallography Open Database"}, "values": {"electronic_permittivity": 5.13, "refractive_index": 2.27, "principal_refractive_indices": [2.26, 2.268, 2.268], "birefringence": 0.008, "reflectance_below_the_gap": 0.15, "electronic_polarisability_Å3_per_formula_unit": 22.1, "electronic_permittivity_tensor": [[5.14, 0, 0], [0, 5.14, 0], [0, 0, 5.11]], "born_charges_e": [{"site": "Cd", "mean": 2.23, "tensor": [[2.38, -0.25, 0], [0.25, 2.38, 0], [0, 0, 1.93]]}, {"site": "Ga1", "mean": 2.71, "tensor": [[2.74, 0.54, 0], [-0.54, 2.74, 0], [0, 0, 2.64]]}, {"site": "Ga2", "mean": 2.64, "tensor": [[2.47, -0.19, 0], [0.19, 2.47, 0], [0, 0, 3.0]]}, {"site": "S", "mean": -1.9, "tensor": [[-2.06, -0.38, -0.58], [-0.33, -1.74, 0.27], [-0.56, 0.34, -1.89]]}]}, "measured": ["Measured: electronic permittivity 6.2 (along c, 300 K).", "Measured: refractive index 2.3 (single crystal, at 500 nm, in the basal plane).", "Measured: refractive index 2.3 (in the basal plane)."], "ground_state": {"method": "r²SCAN", "program": "dft", "energy_above_hull_meV_per_atom": 0, "magnetic_order": "none"}, "notes_on_the_results": {"notes": ["The field's k-mesh was a little too coarse. So HSE06's response is corrected by two thirds of the change that r²SCAN shows from that mesh to a converged one, since HSE06's electronic permittivity changed by about that share in our tests. Uncorrected, the mean electronic permittivity is 5.01.", "The remaining notes are on the crystal's structure and ground state.", "Learned potentials relaxed some other structures of this formula and put them higher, and DFT didn't calculate them, so one may still be lower."]}, "run_times": {"this_property": ["HSE06 single point (7 atoms, 32 k-points): 8 s on 16 vCPUs (AMD EPYC).", "HSE06 DFPT permittivity and Born charges with their ground state (7 atoms, 32 k-points): 5.3 min on 16 vCPUs (AMD EPYC).", "r²SCAN DFPT permittivity and Born charges with their ground state (7 atoms, 32 k-points): 39 s on 4 vCPUs (AMD EPYC).", "r²SCAN DFPT permittivity and Born charges with their ground state (7 atoms, 5×5×5 k-mesh, further k-points of its own for the field's response): 14 s on 16 vCPUs (AMD EPYC).", "Together these used 93 vCPU-minutes."]}}